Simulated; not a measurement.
{"series": "Crystals of Ru with 3 ligands bound by 1 C, 1 ligand bound by 4 C", "what_changes": "the ligands, or the crystal's form", "about": "These values are gathered from the members' own records, and the series may have further members that aren't given here. A pair of members is compared in the methods that have both. The methods disagree on it if two put it in opposite orders, each by more than any stated margin, and it's otherwise too close to tell if one is within that margin. Signs are counted likewise. A percentage is null where the mean size is within the margin. Agreement between methods doesn't show that they're right.", "quantities": [{"quantity": "the static energy of sublimation, in kJ/mol", "methods_and_checks": ["Plane-wave PAW DFT in VASP 6.6.1, at 520 eV, without spin–orbit coupling. rev-vdW-DF2 relaxed the crystal, with its cell and in its starting symmetry unless a mode at Γ proved clearly unstable, and the free molecule. r²SCAN-D4, r²SCAN+rVV10 and, in all but the dearest crystals, PBE0-D4 are single points on those structures. The compound is taken to stay this crystal and to evaporate whole: melting, other crystal forms, the loss of a ligand and decomposition weren't calculated, so a value doesn't show that it can be sublimed. In a check against measurements, rev-vdW-DF2 met our marks for enthalpies and temperatures, but missed our mark for changes between like compounds. They're mostly halides, carbonyls, cyclopentadienyls and β-diketonates, with no amide or alkoxide. Some vibrations, single points and gases' shapes were redone after its first scores. On 69 measured crystals the enthalpy's mean error was 13% in rev-vdW-DF2, 13% in r²SCAN-D4, 19% in r²SCAN+rVV10 and 11% in PBE0-D4, with biases of +8%, +3%, +17% and +3%. Part of that is the measurements', as two of one compound differ by 13% on average, in the 39 that have several. In rev-vdW-DF2 the change between 92 like pairs was off by 14 kJ/mol (81% of its mean size), with the right sign in 40 of the 53 changes of 10 kJ/mol or more. On 29, the kelvins at which a measured pressure is reached were off by 8%, 12%, 8% and 12%, in that order of methods, and the pressures by a mean 1.0, 1.6, 1.0 and 1.7 powers of ten. For the 16 metal-organics, hypothetical packings included, log10 of the calculated pressure over the measured one averaged +1.2, +1.9, +0.1 and +2.4, and 9 M(acac)3's entropies of sublimation were 12 to 20% too high, which r²SCAN+rVV10's high enthalpies offset. Hypothetical packings were off by 24% in 25 enthalpies and 15% in 6 temperatures, in rev-vdW-DF2. The worst temperature, ZrBr4's, was off by -44%."], "members": [{"member": "Ru(C4H6)(CO)3 (C4H6 is C=CC=C) in Pnma, hypothetical, packed as its analogue in COD 2227821", "rev-vdW-DF2": 72.7, "r²SCAN-D4": 69.0, "r²SCAN+rVV10": 80.0, "PBE0-D4": 65.3}, {"member": "Ru(C16H36Si4)(CO)3 (C16H36Si4 is C[Si](C)(C)C1=C([Si](C)(C)C)C([Si](C)(C)C)=C1[Si](C)(C)C) in P2_1/c, COD 4083447", "rev-vdW-DF2": 131.4, "r²SCAN-D4": 115.4, "r²SCAN+rVV10": 134.7, "PBE0-D4": 110.5}], "agreement": {"margin": 2.0, "all methods": {"on_each_member's_sign": {"agree": 2, "disagree": 0}, "on_each_pair's_order": {"agree": 1, "disagree": 0}}, "r²SCAN-D4 against rev-vdW-DF2": {"on_each_member's_sign": {"agree": 2, "disagree": 0}, "on_each_pair's_order": {"agree": 1, "disagree": 0}, "mean_difference": -9.85, "mean_absolute_difference_as_percent_of_the_mean_size": 9.7, "mean_absolute_difference_in_changes_between_members_as_percent_of_their_mean_size": 21.0}, "r²SCAN+rVV10 against rev-vdW-DF2": {"on_each_member's_sign": {"agree": 2, "disagree": 0}, "on_each_pair's_order": {"agree": 1, "disagree": 0}, "mean_difference": 5.3, "mean_absolute_difference_as_percent_of_the_mean_size": 5.2, "mean_absolute_difference_in_changes_between_members_as_percent_of_their_mean_size": 6.8}, "PBE0-D4 against rev-vdW-DF2": {"on_each_member's_sign": {"agree": 2, "disagree": 0}, "on_each_pair's_order": {"agree": 1, "disagree": 0}, "mean_difference": -14.2, "mean_absolute_difference_as_percent_of_the_mean_size": 13.9, "mean_absolute_difference_in_changes_between_members_as_percent_of_their_mean_size": 23.0}}}]}